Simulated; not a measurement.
{"formula": "NbFeGe", "space_group": "Pnma", "property": "relaxed structure and formation energy", "method": {"name": "r²SCAN", "program": "dft", "known_error": "On magnetic metals in our tests, it missed measured formation enthalpies by 0.08 eV per atom and volumes by 2% on average. Its competing phases and elements may have used any of our builds. Put on one zero, their energies agreed within 0.13 meV per atom in nine of ten, but about one magnetic run in fifty ended in another state."}, "notes": ["A learned potential took the relaxation's first steps, and DFT finished it. No distortion of lower symmetry was looked for, except any that an order of spins or orbitals brings, so the crystal may be unstable against one.", "The hull is built from a list of measured and predicted phases of these elements, in the same method. Most of those were relaxed by a learned potential and then loosely by DFT, which in a few left the potential's cell as it was.", "In our tests the cohesive energies of 22 transition metals missed by 0.4 eV per atom on average, and a compound carries its elements' errors in proportion.", "The states at the Fermi level are averaged over about 0.1 eV.", "The formation energy is relative to bcc Nb, ferromagnetic bcc Fe and diamond Ge.", "r²SCAN puts the magnetic metals Cr, Fe and Co too low in energy beside many of their compounds, so one that has been made can seem unstable, most of all where that element is among its competing phases. In our tests, the formation energies of CoSb, Co₂P, Zr₂Co, HfCo₂, FeGe, FeSi and Cr₃Si lay about 0.1 to 0.2 eV per atom above measured ones, but those of Pt's alloys with Cr or Fe (CrPt₃, FePt, FePt₃ and Fe₃Pt) lay about as far below.", "r²SCAN can give a metal moments that are too large, or that the real one lacks, and can choose the wrong order."], "structure": {"cell": {"a": 6.439, "b": 3.583, "c": 7.673}, "sites": [["Nb", "4c", 0.0393, 0.25, 0.1642], ["Fe", "4c", 0.1325, 0.25, 0.5596], ["Ge", "4c", 0.2604, 0.25, 0.8637]], "relaxed_in": "r²SCAN", "before_relaxation": {"source": "a calculated one from the Open Quantum Materials Database", "space_group": "Pnma", "cell": {"a": 6.306, "b": 3.846, "c": 7.102}, "sites": [["Nb", "4c", 0.0143, 0.25, 0.197], ["Fe", "4c", 0.1414, 0.25, 0.5661], ["Ge", "4c", 0.2683, 0.25, 0.8886]]}}, "values": {"formation_energy_eV_per_atom": -0.359, "energy_above_hull_meV_per_atom": 10, "cohesive_energy_eV_per_atom": 5.35, "band_gap_eV": 0.0, "states_at_fermi_level_per_eV_per_atom": 0.47, "unenhanced_sommerfeld_coefficient_mJ_per_K2_per_mol_of_atoms": 1.1, "density_g_per_cm3": 8.31, "volume_Å3_per_atom": 14.75, "magnetic_order": "antiferromagnetic", "kind_of_order_is_decided_in_this_method": true, "net_moment_μB_per_formula_unit": 0.0, "dimensions_of_bonding": 3, "is_polar": false, "nearest_neighbours_Å": {"Fe–Ge": 2.44, "Nb–Ge": 2.64}, "neighbours": {"Nb": "5 Ge (2 at 2.64, 2 at 2.69 and 1 at 2.71 Å), 6 Fe at 2.88 to 3.13 Å and 4 Nb (2 at 3.13 and 2 at 3.48 Å)", "Fe": "4 Ge (2 at 2.44 and 2 at 2.47 Å), 2 Fe at 2.64 Å and 6 Nb at 2.88 to 3.13 Å", "Ge": "4 Fe (2 at 2.44 and 2 at 2.47 Å) and 5 Nb (2 at 2.64, 2 at 2.69 and 1 at 2.71 Å)"}, "shortest_distances_of_other_pairs_Å": {"Ge–Ge": 3.58}, "lowest_mixture_of_other_formulas": [{"formula": "Nb5Ge3", "space_group": "I4/mcm", "share_of_atoms": 0.508, "formation_energy_eV_per_atom": -0.555, "structure_is_from": "Alexandria"}, {"formula": "Fe3Ge", "space_group": "Pm-3m", "share_of_atoms": 0.444, "formation_energy_eV_per_atom": -0.075, "structure_is_from": "the Materials Project"}, {"formula": "NbGe2", "space_group": "P6_222", "share_of_atoms": 0.048, "formation_energy_eV_per_atom": -0.329, "structure_is_from": "the Materials Project"}], "energy_above_that_mixture_meV_per_atom": -27}, "notes_on_the_results": {"notes": ["The crystal lies 10 meV per atom above another structure of this formula, one from our own calculations in space group P4/nmm. That structure has a formation energy of −0.368 eV per atom and 14.9 Å³ per atom, and is listed with 6 atoms in its primitive cell. On its own mesh of k-points, that structure's gap is zero in r²SCAN.", "Another structure of this formula, one from the Materials Project in space group P-62m, lies 9 meV per atom above the crystal.", "The relaxed crystal is itself among the listed phases, one built by analogy with a form of NbNiGe."]}, "run_times": {"relaxation_and_ground_state": ["The learned potential PET-OMat, first guess at the structure, which DFT may not use (12 atoms): 9 s on 4 vCPUs (AMD EPYC).", "r²SCAN single point, 12 runs (12 atoms): from 12 s (168 k-points, light settings) to 28 s (200 k-points, spin-polarised, light settings) on 4 vCPUs (AMD EPYC), summing to 4.2 min.", "r²SCAN single point, 13 runs (spin-polarised): from 10 s (12 atoms, 168 k-points, light settings) to 31 s (24 atoms, 96 k-points, light settings) on 16 vCPUs (AMD EPYC), summing to 4.3 min.", "r²SCAN relaxation, 5 runs (12 atoms, spin-polarised): from 15 s (216 k-points, 3 steps) to 36 s (216 k-points, 7 steps) on 16 vCPUs (AMD EPYC), summing to 2.2 min.", "r²SCAN single point with band energies (12 atoms, 500 k-points, bands at 337 k-points, spin-polarised): 44 s on 16 vCPUs (AMD EPYC).", "Together these used 2.2 vCPU-hours."]}}